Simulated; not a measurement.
{"formula": "Tl3YbS3", "space_group": "P2_1/m", "property": "Bader charges", "method": {"name": "r²SCAN+rVV10, with Bader's analysis of the density", "program": "our DFT code", "known_error": "In our tests on over 100 crystals, our DFT code's and VASP's mean charges of an element differed by 0.01 e in the median, and by about 0.3 e at most, in perchlorates, where our DFT code's match a calculation with all the electrons."}, "notes": ["Sites are numbered by element in the order of the structure's list, and are given only where an element's atoms differ by 0.05 e or more.", "A Bader charge is not an oxidation state: in a salt it's usually smaller, and in an alloy it also counts how the atoms share the space.", "Our own script averages the atoms' charges, and gives any maximum of the density on a bond between two like atoms of a non-metal or metalloid to those atoms.", "The values leave out spin–orbit coupling.", "The remaining notes are on the crystal's structure and ground state.", "r²SCAN binds trivalent Yb too weakly, by about 0.6 eV for each Yb atom beyond its usual error, and divalent YbCl₂ by 0.4, in our tests against measurement. It also puts Yb's filled 4f levels too high, which narrows the gap of a compound of divalent Yb or closes it.", "Beside the open 4f shell of trivalent Ce, Eu or Yb, the gap in r²SCAN+rVV10 usually opens at the 4f levels, and was 4 to 8 times too narrow in our tests on five oxides.", "r²SCAN+rVV10 can choose the wrong magnetic order, or give one to a crystal that really has none."], "caution": "The crystal's structure or ground state is in some doubt; see the notes after the results.", "values": {"mean_charges_e": {"Tl": 0.53, "Yb": 1.84, "S": -1.14}, "charges_of_unlike_sites_e": {"Tl1": 0.57, "Tl2": 0.49, "Tl3": 0.53, "S1": -1.15, "S2": -1.06, "S3": -1.22}, "mean_basin_volumes_Å3": {"Tl": 32.6, "Yb": 14.4, "S": 27.2}}, "structure": {"cell": {"a": 8.409, "b": 3.998, "c": 11.589, "beta": 95.8}, "sites": [["Tl", "2e", 0.1097, 0.25, 0.3554], ["Tl", "2e", 0.1661, 0.25, 0.8591], ["Tl", "2e", 0.6618, 0.25, 0.8809], ["Yb", "2e", 0.6123, 0.25, 0.3831], ["S", "2e", 0.171, 0.25, 0.6063], ["S", "2e", 0.5867, 0.25, 0.1493], ["S", "2e", 0.6052, 0.25, 0.6161]], "relaxed_in": "r²SCAN+rVV10", "starting_structure": "a guess, made by putting other elements into another crystal's structure, and relaxing or resizing it with learned potentials"}, "ground_state": {"method": "r²SCAN+rVV10", "program": "our DFT code", "energy_above_hull_meV_per_atom": 1, "magnetic_order": "antiferromagnetic"}, "notes_on_the_results": {"notes": ["The remaining notes are on the crystal's structure and ground state.", "The ground state's band edges weren't searched for again with spin–orbit coupling, so its gap with that may be too wide."]}, "run_times": {"this_property": ["Our DFT code, r²SCAN+rVV10 single point with Bader charges (28 atoms, 120 k-points, spin-polarised): 7.8 min on 16 vCPUs (Intel Xeon)."]}}